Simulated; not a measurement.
{"formula": "Sc2Si2O7", "space_group": "Fd-3m", "property": "relaxed structure and formation energy", "method": {"name": "r²SCAN", "program": "dft", "known_error": "On oxides and halides in our tests, it missed measured formation enthalpies by 0.07 eV per atom and volumes by 1% on average. Its competing phases and elements may have used one too. Put on one zero, their energies agreed within 0.13 meV per atom in nine of ten, but about one magnetic run in fifty ended in another state."}, "notes": ["A learned potential took the relaxation's first steps, and DFT finished it. No distortion of lower symmetry was looked for, except any that an order of spins or orbitals brings, so the crystal may be unstable against one.", "The hull is built from a list of measured and predicted phases of these elements, in the same method. Most of those were relaxed by a learned potential and then loosely by DFT, which in a few left the potential's cell as it was.", "In our tests the cohesive energies of 22 transition metals missed by 0.4 eV per atom on average, and a compound carries its elements' errors in proportion.", "A label such as O1 counts that element's sites, in the structure's order.", "The measured crystal that matches it was made under high pressure, and may be only metastable at normal pressure.", "The formation energy is relative to hcp Sc (ferromagnetic in r²SCAN, unlike the real metal; the moments lower that metal by about 40 meV per Sc atom), diamond Si and O₂ molecules.", "A real form can lie above another if it is made at high pressure or temperature. DFT can also misrank two forms, as r²SCAN puts rutile above anatase, and hcp Co above bcc.", "The gap in r²SCAN is typically 20 to 30% too narrow, by our tests."], "structure": {"origin_choice": 2, "cell": {"a": 9.286}, "sites": [["Sc", "16c", 0, 0, 0], ["Si", "16d", 0.5, 0.5, 0.5], ["O", "8a", 0.125, 0.125, 0.125], ["O", "48f", 0.4261, 0.125, 0.125]], "relaxed_in": "r²SCAN", "before_relaxation": {"source": "a measured one from the Crystallography Open Database", "space_group": "Fd-3m", "origin_choice": 2, "cell": {"a": 9.287}, "sites": [["Sc", "16c", 0, 0, 0], ["Si", "16d", 0.5, 0.5, 0.5], ["O", "8a", 0.125, 0.125, 0.125], ["O", "48f", 0.4313, 0.125, 0.125]]}}, "values": {"formation_energy_eV_per_atom": -3.373, "energy_above_hull_meV_per_atom": 68, "cohesive_energy_eV_per_atom": 6.76, "band_gap_eV": 4.32, "gap_is_direct": false, "least_direct_gap_eV": 4.37, "density_g_per_cm3": 4.28, "volume_Å3_per_atom": 9.1, "magnetic_order": "none", "dimensions_of_bonding": 3, "is_polar": false, "nearest_neighbours_Å": {"Si–O": 1.78, "Sc–O": 2.01}, "neighbours": {"Sc": "8 O (2 at 2.01 and 6 at 2.32 Å, the nearest two 180° apart)", "Si": "6 O at 1.78 Å [SiO₆ octahedron, angles 86 to 94°]", "O1": "4 Sc at 2.01 Å", "O2": "2 Si at 1.78 Å (135° apart) and 2 Sc at 2.32 Å"}, "shortest_distances_of_other_pairs_Å": {"Sc–Sc": 3.28, "Sc–Si": 3.28, "Si–Si": 3.28}, "lowest_mixture_of_other_formulas": [{"formula": "Sc2SiO5", "space_group": "C2/c", "share_of_atoms": 0.727, "formation_energy_eV_per_atom": -3.556, "structure_is_from": "the Materials Project"}, {"formula": "SiO2", "space_group": "P3_221", "share_of_atoms": 0.273, "formation_energy_eV_per_atom": -3.021, "structure_is_from": "the Materials Project"}], "energy_above_that_mixture_meV_per_atom": 37}, "measured": ["Measured at an unlisted temperature: a = 9.287 Å (Reid et al., Journal of Solid State Chemistry 20, 219, 1977; COD 1527983). That crystal was made under high pressure. The relaxed volume is the same. In the measured cell, the relaxed fractional coordinates put every atom within 0.05 Å of its measured place.", "Measured: density 4.28 g/cm³ (pyrochlore).", "Measured on Sc2Si2O7 (C2/m): volume 11.47 Å³/atom (diffraction)."], "notes_on_the_results": {"notes": ["Through its 8 O, Sc shares edges with 6 Sc and 6 Si. Through its 6 O, Si shares edges with 6 Sc, and corners with 6 Si (Si–O–Si 135°).", "The crystal lies 68 meV per atom above another structure of this formula, a measured one (COD 1528085) in space group C2/m. That structure has a formation energy of −3.441 eV per atom and 11.5 Å³ per atom, and is listed with 11 atoms in its primitive cell. On its own mesh of k-points, that structure's gap is 5.0 eV in r²SCAN.", "The relaxed crystal is itself among the listed phases, one from the Materials Project, and the Materials Project or the COD lists a sample in its space group.", "No moments survive from a start with parallel spins.", "The band gap is indirect, from a point near k = (0.67, 0.67, 0) to a point near k = (0.76, 0, 0). The least direct gap lies at a point near k = (0.72, 0.72, 0). Here k is in the reciprocal axes of the conventional cell."]}, "run_times": {"relaxation_and_ground_state": ["The learned potential PET-MAD, first guess at the structure, which DFT may not use (22 atoms): 10 s on 4 vCPUs (AMD EPYC).", "r²SCAN single point, 2 runs (22 atoms): 8 s (6×6×6 k-mesh) and 9 s (4×4×4 k-mesh, spin-polarised) on 4 vCPUs (AMD EPYC).", "r²SCAN relaxation (22 atoms, 4×4×4 k-mesh, 4 steps): 8 s on 4 vCPUs (AMD EPYC).", "r²SCAN single point with band energies, 4 runs (22 atoms, 4×4×4 k-mesh): from 7 s (bands at 11 k-points) to 10 s (bands at 36 k-points) on 4 vCPUs (AMD EPYC), summing to 36 s.", "Together these used 4.7 vCPU-minutes."]}}